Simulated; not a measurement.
{"reaction": "In(OAc)3 → In(OAc)2 + OAc", "what": "Loss of OAc from tris(acetato)indium as a radical, in the gas", "ligands": {"OAc": "acetato"}, "about": "Each species is calculated as one uncharged molecule in vacuum, in its lowest form found, whatever its form in a real solid, liquid or vapour. Molecules are chosen to fill series, and some have never been made.", "series": ["Loss of OAc from M(OAc)3 as a radical, in the gas", "Loss of X from InX3 as a radical, in the gas", "Loss of OAc from In(OAc)Z2 as a radical, in the gas"], "method": {"program": "The DFT code, in Gaussian basis sets, with all electrons and scalar relativity (X2C).", "structures": "Shapes, conformers and spins were searched with the learned potential OrbMol-v2. The lowest few of each spin were then relaxed in PBE0-D3(BJ), which also gave the harmonic vibrations. That used x2c-TZVPPall on C and H, and the energies' basis on other atoms.", "energies": "Single points on those structures, each with a search for lower electronic states, in x2c-TZVPPall (quadruple zeta from K on) with added diffuse functions, and with no counterpoise correction. Open shells are unrestricted, and so is a singlet where that lowers it. Each species has the spin that is lowest in ωB97M-V, which is the main method. ωB97M(2) is a double hybrid.", "CCSD(T)": "On restricted Hartree–Fock orbitals, in x2c-TZVPPall, plus MP2's change on going to x2c-QZVPPall with added diffuse functions. Hf to Hg instead have cc-pwCVTZ-PP and cc-pwCVQZ-PP, with core potentials. The valence is correlated, with any shells just under it, and the rest is frozen. It isn't extrapolated to a complete basis. Where CCSD(T)'s reference wasn't Hartree–Fock's lowest determinant, both runs of MP2 kept that reference, by maximum overlap. ", "thermal_terms": "An ideal gas at 1 bar, of rigid rotors with PBE0-D3(BJ)'s unscaled harmonic vibrations. The entropy of modes under about 100 cm⁻¹ is damped by Grimme's formula. Only one conformer counts, so entropies and free energies of floppy molecules are rough. All the methods share these terms, and the spin–orbit shift.", "charges_and_bond_orders": "Intrinsic charges and spin populations come from the DFT code's own form of intrinsic atomic orbitals, and bond orders are Wiberg–Mayer indices in similar orbitals.", "spin_orbit_coupling": "Its shift is that of self-consistent two-component PBE0, in a triple-zeta basis with spin–orbit core potentials on heavy atoms. A light degenerate radical has its first-order lowering instead, and a free F, Cl or Br atom has its hydride's shift plus that lowering (an atom's from the DFT code's built-in PBE atom)."}, "check_against_measurements": "This reaction counts as unchecked, as the check had too few cases like it. On 36 measured main-group bond enthalpies (nearly all to H, halogens or alkyls, and none of them to Ga or In), ωB97M-V is off by a mean of 10 kJ/mol (3.1%), and passes the marks that were set beforehand.", "check_of_the_search": "Of 139 random reactions that were searched again, with 2.5 times the effort and other random starts, 0 of 263 species and 2 of 32 saddles came out over 4 kJ/mol lower. The largest fall in a barrier was 41 kJ/mol (13%). The reaction enthalpies moved by a mean of 0.1 kJ/mol (0.04%). That leaves out 1 whose repeat hadn't ended.", "doubts": ["Some of these results are doubtful; see the notes after them."], "products_less_reactants": {"enthalpy_at_298_K_kJ_per_mol": {"ωB97M-V": 412.1, "PBE0-D3(BJ)": 379.6, "r²SCAN-D4": 367.8, "ωB97M(2)": 410.8, "CCSD(T)": 412.0}, "agreement": "The 5 values agree on its sign. They span 44 kJ/mol, or 11% of ωB97M-V's.", "its_parts_kJ_per_mol": {"ωB97M-V electronic energy": 423.8, "spin–orbit shift": -0.1, "PBE0-D3(BJ) zero-point energy": -12.3, "heating to 298 K": 0.6}, "PBE0-D3(BJ)_entropy_at_298_K_J_per_mol_K": 201, "ωB97M-V_Gibbs_energy_at_1_bar_kJ_per_mol": {"298 K": 352, "500 K": 310, "700 K": 267}, "D3(BJ)_dispersion's_part_of_PBE0's_value_kJ_per_mol": 8.8}, "the_broken_bond_in_PBE0-D3(BJ)": {"ligand": "OAc", "binds": "by 2 of its 2 possible donor atoms", "distances_Å": {"In–O": [2.193, 2.196]}, "sum_of_those_bonds'_orders": 0.73, "ligand's_intrinsic_charge_e": -0.47, "ligand's_Bader_charge_e": -0.66, "electronic_energy_to_part_the_unrelaxed_fragments_kJ_per_mol": 410, "their_relaxation_afterwards_kJ_per_mol": {"the rest": -8, "the ligand": -12}}, "ceilings_on_the_rate": {"method": "A rough ceiling, as no path was searched: the equilibrium constant, times the rate at which the two products would rejoin if every collision of hard spheres 5 Å across did so, and at most kT/h. A barrier to rejoining, a change of spin or the need to line up makes the real rate lower, perhaps by powers of ten. It's the forward rate alone, in the high-pressure limit, so a small molecule at a reactor's pressure can be far slower, and a surface far faster. The rates aren't checked against measurements, and an error of 10 kJ/mol changes one 8-fold at 300 °C. The methods share their entropies, whose error can be tenfold too, and isn't in the spread.", "200 °C": {"log10_of_the_rate_per_s": {"ωB97M-V": -25.1, "PBE0-D3(BJ)": -21.5, "r²SCAN-D4": -20.2, "ωB97M(2)": -24.9, "CCSD(T)": -25.1}, "spread_across_methods_in_powers_of_ten": 4.9, "in_ωB97M-V": {"set_by": "the products' parting", "ΔH_kJ_per_mol": 410, "log10_of_the_prefactor_of_exp(−ΔH/RT)_per_s": 20.3}}, "300 °C": {"log10_of_the_rate_per_s": {"ωB97M-V": -17.1, "PBE0-D3(BJ)": -14.1, "r²SCAN-D4": -13.1, "ωB97M(2)": -17.0, "CCSD(T)": -17.1}, "spread_across_methods_in_powers_of_ten": 4.0, "in_ωB97M-V": {"set_by": "the products' parting", "ΔH_kJ_per_mol": 409, "log10_of_the_prefactor_of_exp(−ΔH/RT)_per_s": 20.2}}, "400 °C": {"log10_of_the_rate_per_s": {"ωB97M-V": -11.5, "PBE0-D3(BJ)": -9.0, "r²SCAN-D4": -8.1, "ωB97M(2)": -11.4, "CCSD(T)": -11.5}, "spread_across_methods_in_powers_of_ten": 3.4, "in_ωB97M-V": {"set_by": "the products' parting", "ΔH_kJ_per_mol": 408, "log10_of_the_prefactor_of_exp(−ΔH/RT)_per_s": 20.2}}}, "species": [{"species": "In(OAc)3", "name": "tris(acetato)indium", "formula": "C6H9InO6", "spin": "singlet", "starts_relaxed": {"by the learned potential": 32, "by DFT, until clearly higher": 1}, "in_PBE0-D3(BJ)": {"bonds_to_the_centre": [{"ligand": "OAc", "count": 3, "binds": "by 2 of its 2 possible donor atoms", "distances_Å": {"In–O": [2.193, 2.196]}, "sum_of_those_bonds'_orders": 0.73, "ligand's_intrinsic_charge_e": -0.47}], "angles_degrees": {"O–In–O": [60, 101, 104, 105, 151]}, "centre's_charge_e": {"intrinsic": 1.41, "Bader": 1.98}, "dipole_moment_D": 0.15, "highest_filled_level_eV": -8.39, "orbital_gap_eV": 7.66, "zero_point_energy_kJ_per_mol": 405.4, "entropy_at_298_K_J_per_mol_K": 538, "strongest_harmonic_infrared_bands_[cm⁻¹,km/mol]": [[332, 164], [724, 203], [1451, 166], [1519, 771], [1613, 620]], "atoms_Å": "In 0.000 0.000 0.000; O -0.207 2.183 -0.116; C -1.280 2.125 0.551; C -2.019 3.371 0.905; O -1.712 1.000 0.938; H -1.742 3.651 1.924; H -1.748 4.183 0.235; H -3.092 3.189 0.890; O -0.899 -0.728 -1.864; C 0.239 -0.746 -2.417; C 0.373 -1.151 -3.846; O 1.257 -0.393 -1.755; H -0.398 -1.870 -4.111; H 1.367 -1.549 -4.038; H 0.235 -0.260 -4.463; O 0.102 -1.851 1.175; C 1.041 -1.369 1.870; C 1.634 -2.156 2.989; O 1.460 -0.201 1.624; H 1.459 -3.219 2.846; H 1.148 -1.844 3.916; H 2.697 -1.940 3.080"}}, {"species": "In(OAc)2", "name": "bis(acetato)indium", "formula": "C4H6InO4", "spin": "doublet", "⟨S²⟩_in_ωB97M-V": 0.753, "starts_relaxed": {"by the learned potential": 32, "by DFT, until clearly higher": 1}, "in_PBE0-D3(BJ)": {"bonds_to_the_centre": [{"ligand": "OAc", "count": 2, "binds": "by 2 of its 2 possible donor atoms", "distances_Å": {"In–O": [2.209, 2.271]}, "sum_of_those_bonds'_orders": 0.75, "ligand's_intrinsic_charge_e": -0.48}], "angles_degrees": {"O–In–O": [59, 95, 107, 137]}, "centre's_charge_e": {"intrinsic": 0.95, "Bader": 1.33}, "centre's_intrinsic_spin_population": 0.77, "dipole_moment_D": 0.6, "highest_filled_level_eV": -6.27, "orbital_gap_eV": 2.86, "zero_point_energy_kJ_per_mol": 268.1, "entropy_at_298_K_J_per_mol_K": 454, "strongest_harmonic_infrared_bands_[cm⁻¹,km/mol]": [[707, 128], [1452, 92], [1463, 133], [1499, 360], [1591, 351]], "atoms_Å": "In 0.000 0.000 0.000; O 0.850 -0.715 1.980; C -0.104 -0.147 2.575; C -0.178 -0.163 4.069; O -0.997 0.465 1.915; H -1.215 -0.209 4.394; H 0.399 -0.991 4.473; H 0.248 0.773 4.438; O -0.508 1.994 -0.959; C 0.695 2.345 -0.826; C 1.131 3.713 -1.243; O 1.541 1.551 -0.314; H 2.155 3.688 -1.610; H 0.454 4.120 -1.990; H 1.105 4.359 -0.362"}}, {"species": "OAc", "name": "the neutral radical of the acetato ligand", "formula": "C2H3O2", "smiles": "CC([O])=O", "spin": "doublet", "⟨S²⟩_in_ωB97M-V": 0.757}], "notes_on_the_results": {"doubts": ["The DFT code warned of OAc in CCSD(T) (other roots, reference not lowest), so that method's value is less sure."]}, "run_times": ["search over shapes, conformers and spins, with the learned potential OrbMol-v2, 3 runs (7 to 22 atoms): 19 to 106 s each on 4 vCPUs (AMD EPYC).", "PBE0-D3(BJ) relaxations and vibrations, in the DFT code (22 atoms): 282 s on 16 vCPUs (AMD EPYC).", "single points in four functionals, with PBE0's charges and bond orders, in the DFT code (22 atoms): 107 s on 16 vCPUs (AMD EPYC).", "PBE0-D3(BJ) relaxations and vibrations, in the DFT code (15 atoms): 404 s on 8 vCPUs (AMD EPYC).", "single points in four functionals, with PBE0's charges and bond orders, in the DFT code (15 atoms): 110 s on 8 vCPUs (AMD EPYC).", "PBE0-D3(BJ) relaxations and vibrations, in the DFT code (7 atoms): 73 s on 4 vCPUs (AMD EPYC).", "single points in four functionals, with PBE0's charges and bond orders, in the DFT code (7 atoms): 21 s on 4 vCPUs (AMD EPYC).", "PBE0 single points without and with spin–orbit coupling, in the DFT code (22 atoms): 18 s on 8 vCPUs (AMD EPYC).", "CCSD(T) in a triple-zeta basis, and MP2 in a quadruple-zeta one, in the DFT code (22 atoms): 37 s on one H200.", "PBE0 single points without and with spin–orbit coupling, in the DFT code, 2 runs (7 to 15 atoms): 17 to 84 s each on 4 vCPUs (AMD EPYC).", "CCSD(T) in a triple-zeta basis, and MP2 in a quadruple-zeta one, in the DFT code, in which at least one calculation stopped for want of memory (15 atoms): 52 s on 16 vCPUs (AMD EPYC).", "CCSD(T) in a triple-zeta basis, and MP2 in a quadruple-zeta one, in the DFT code (15 atoms): 1,116 s on 32 vCPUs (AMD EPYC).", "CCSD(T) in a triple-zeta basis, and MP2 in a quadruple-zeta one, in the DFT code, 2 runs (7 atoms): 58 to 77 s each on 8 vCPUs (AMD EPYC, Intel Xeon).", "PBE0-D3(BJ) single points of the two unrelaxed fragments, in the DFT code (15 atoms): 11 s on 8 vCPUs (AMD EPYC)."]}